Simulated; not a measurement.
{"formula": "NiCuAl", "space_group": "Pnma", "property": "plasma frequency and Fermi velocity", "method": {"name": "r²SCAN", "program": "The DFT code and BoltzTraP2 26.3.1", "known_error": "In our tests on 28 metals, its plasma frequencies missed the measured ones by 13% in the median and were mostly too high, most of all in the magnets Fe and FeSn, at 1.7 and 2.6 times the measured."}, "notes": ["BoltzTraP2 interpolated the bands from 630 irreducible k-points. The sums over the Fermi surface are at 300 K, without spin–orbit coupling. The plasma frequency is Drude's, unscreened. All electrons are taken to have one mean free path λ, which isn't calculated. Correlations that make electrons heavier are left out."], "structure": {"cell": {"a": 4.633, "b": 4.038, "c": 7.535}, "sites": [["Ni", "4c", 0.1501, 0.25, 0.1757], ["Cu", "4c", 0.1526, 0.25, 0.5066], ["Al", "4c", 0.1526, 0.25, 0.8473]], "relaxed_in": "r²SCAN", "starting_structure": "a calculated one from the Alexandria database"}, "values": {"plasma_frequency_eV": 5.73, "rms_fermi_velocity_1e5_m_per_s": 6.92, "resistivity_times_mean_free_path_1e-16_ohm_m2": 10.8, "lowest_plasma_frequency_eV": 4.58, "highest_plasma_frequency_eV": 7.23, "resistivity_times_mean_free_path_along_best_axis_1e-16_ohm_m2": 7.39, "resistivity_times_mean_free_path_along_worst_axis_1e-16_ohm_m2": 16.3}, "ground_state": {"method": "r²SCAN", "program": "dft", "energy_above_hull_meV_per_atom": 82, "magnetic_order": "none"}, "notes_on_the_results": {"notes": ["The plasma frequency is 7.23 eV along b, 5.01 along a and 4.58 along c, with a root mean square of 5.73. On their own k-mesh, these sums have 0.31 states per eV and atom at the Fermi level.", "The resistivity times λ is 7.39 × 10⁻¹⁶ Ω m² along b, 12.4 along a and 16.3 along c, with a harmonic mean of 10.8.", "The remaining notes are on the crystal's structure and ground state.", "Another structure of this formula, one from Alexandria in space group Cmcm, lies 44 meV per atom below the crystal."]}, "run_times": {"this_property": ["r²SCAN single point with band energies, 5 runs (12 atoms, 320 k-points): from 10 s (bands at 105 k-points) to 27 s (bands at 320 k-points) on 16 vCPUs (Intel Xeon), summing to 90 s.", "BoltzTraP2, band interpolation and Boltzmann transport, 3 runs (12 atoms, 7 bands): from 8 s (105 irreducible k-points) to 15 s (630 irreducible k-points) on 4 vCPUs, summing to 32 s.", "Together these used 26 vCPU-minutes."]}}